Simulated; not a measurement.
{"formula": "Hf4CuGa3", "space_group": "Pmm2", "property": "orbital make-up of the electronic states", "method": {"name": "r²SCAN, with Löwdin's projections of the states", "program": "our DFT code", "known_error": "In our tests on 61 crystals, our DFT code and VASP agreed within 0.05 eV on a centre and 1 point on a share nine times in ten, but another choice of orbitals often changes a share by 10 to 60% of itself, and typically moves a centre by 0.1 eV, or by 0.3 for an early metal's d and 0.7 for a metal's p."}, "notes": ["Our DFT code projects the states on free atoms' orbitals, made orthogonal by Löwdin's method, and our own script averages over energy, so counts and shares are approximate.", "A shell's centre is the mean energy of the middle 80% of its filled states, over all its element's atoms, and its marks are the means around their 10% and 90% points. Its count includes its share of the bonds, so a formally empty shell has one too.", "Energies are from the Fermi level, and states are counted down to −12 eV, or −17 for Hf 5d, Ga 4s and Ga 4p. A shell may have gaps between its marks, so its centre is a mean and needn't be a level. Weight in a distant band can pull a mark far out, and the centre too.", "Densities of states are of both spins, and are converged to about 5%, except beside narrow peaks and in dips. Those at the Fermi level are averaged over about 0.1 eV, so beside a steep edge they take in its tail.", "The rest of the states lies in shells that aren't named, such as most elements' outer s, or in no orbital, as between the atoms. Most metals' empty p shells aren't projected on, so their neighbours' counts and shares take in part of that weight.", "These states are calculated without spin–orbit coupling, which would split Hf 5d."], "values": {"filled_shells": {"Hf 5d": {"electrons_per_atom": 3.0, "centre_eV": -1.8, "lower_mark_eV": -5.5, "upper_mark_eV": -0.3}, "Cu 3d": {"electrons_per_atom": 9.6, "centre_eV": -3.57, "lower_mark_eV": -4.1, "upper_mark_eV": -2.7}, "Ga 4s": {"electrons_per_atom": 1.0, "centre_eV": -6.92, "lower_mark_eV": -9.3, "upper_mark_eV": -3.1}, "Ga 4p": {"electrons_per_atom": 2.5, "centre_eV": -2.7, "lower_mark_eV": -6.6, "upper_mark_eV": -0.7}}, "states_at_the_fermi_level_per_eV_per_atom": 0.69, "mean_states_per_eV_per_atom_in_ranges_from_the_fermi_level": {"−1.5 to 0 eV": 0.83, "−0.3 to 0 eV": 0.72, "0 to 0.3 eV": 0.67, "0 to 1.5 eV": 0.48}, "shares_at_the_fermi_level_percent": {"Hf 5d": 77, "Ga 4p": 13, "Cu 3d": 4, "Ga 4s": 1, "the rest": 5}, "states_at_the_fermi_level_per_eV_per_atom_of_its_element": {"Hf 5d": 1.07, "Cu 3d": 0.24, "Ga 4s": 0.01, "Ga 4p": 0.23}}, "structure": {"cell": {"a": 3.807, "b": 3.782, "c": 10.09}, "sites": [["Hf", "1a", 0, 0, 0], ["Hf", "1b", 0, 0.5, 0.2957], ["Hf", "1c", 0.5, 0, 0.5043], ["Hf", "1d", 0.5, 0.5, 0.7925], ["Cu", "1a", 0, 0, 0.7281], ["Ga", "1b", 0, 0.5, 0.5721], ["Ga", "1c", 0.5, 0, 0.2286], ["Ga", "1d", 0.5, 0.5, 0.0684]], "relaxed_in": "r²SCAN", "starting_structure": "a calculated one from the Alexandria database"}, "ground_state": {"method": "r²SCAN", "program": "our DFT code", "energy_above_hull_meV_per_atom": 47, "magnetic_order": "none"}, "notes_on_the_results": {"notes": ["Within 1.5 eV of the Fermi level the density of states, per eV and atom and averaged over about 0.1 eV, is highest (0.98) at −0.90 eV. It stays above half of that from −1.88 to +0.78 eV, which reaches beyond those 1.5 eV. Within 1.5 eV of the Fermi level it is lowest (0.26) at the upper end of that range."]}, "run_times": {"this_property": ["Our DFT code, r²SCAN single point with density of states (8 atoms, 324 k-points, 2,023-point k-mesh for the density of states): 81 s on 16 vCPUs (Intel Xeon)."]}}